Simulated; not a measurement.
{"formula": "CsRb2AgS2", "space_group": "Pnnm", "property": "Bader charges", "method": {"name": "r²SCAN+rVV10, with Bader's analysis of the density", "program": "our DFT code", "known_error": "In our tests on over 100 crystals, our DFT code's and VASP's mean charges of an element differed by 0.01 e in the median, and by about 0.3 e at most, in perchlorates, where our DFT code's match a calculation with all the electrons."}, "notes": ["A Bader charge is not an oxidation state: in a salt it's usually smaller, and in an alloy it also counts how the atoms share the space.", "Our own script averages the atoms' charges, and gives any maximum of the density on a bond between two like atoms of a non-metal or metalloid to those atoms.", "The remaining notes are on the crystal's structure and ground state.", "r²SCAN+rVV10 puts Cu's and Ag's filled d levels too high, so such a compound's gap is typically 0.6 to 1.1 eV too narrow, and can close."], "values": {"mean_charges_e": {"Cs": 0.78, "Rb": 0.78, "Ag": 0.08, "S": -1.21}, "mean_basin_volumes_Å3": {"Cs": 37.5, "Rb": 28.1, "Ag": 32.5, "S": 37.6}}, "structure": {"cell": {"a": 8.245, "b": 8.242, "c": 5.927}, "sites": [["Cs", "2a", 0, 0, 0], ["Rb", "4g", 0.3844, 0.2396, 0], ["Ag", "2c", 0, 0.5, 0], ["S", "4g", 0.2541, 0.6257, 0]], "relaxed_in": "r²SCAN+rVV10", "starting_structure": "a calculated one from the Alexandria database"}, "ground_state": {"method": "r²SCAN+rVV10", "program": "our DFT code", "energy_above_hull_meV_per_atom": 0, "magnetic_order": "none"}, "run_times": {"this_property": ["Our DFT code, r²SCAN+rVV10 single point with Bader charges (12 atoms, 120 k-points): 49 s on 4 vCPUs (Intel Xeon)."]}}